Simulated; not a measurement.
{"formula": "KCa2(HPO4)(H2PO4)3·2H2O", "space_group": "P1", "property": "large polarons", "method": {"name": "r²SCAN, by Fröhlich's model and Feynman's solution of it, from the band masses, the Born charges and the vibrations at Γ", "program": "dft", "known_error": "In our tests on six simple semiconductors and halides, the electrons' coupling lay within 20% of the value that follows from measurements in five (listed by Devreese, arXiv:cond-mat/0004497) and was half of it in CuCl (whose measured phonon we took from memory), and holes, edges of d or f bands and compounds of Pb, Bi or Po weren't tested."}, "notes": ["Masses are in electron masses, at the polar phonons' energy from each band edge, and α is the Fröhlich coupling. The model leaves out short-range forces, which can trap a carrier whatever its α.", "Here k is in the reciprocal vectors of the cell that is given.", "The remaining notes are on the crystal's structure and ground state.", "The gap in r²SCAN is typically 20 to 30% too narrow, by our tests."], "values": {"electron_frohlich_coupling": 3.39, "electron_polaron_binding_meV": 224, "electron_polaron_mass_m_e": 1.1, "hole_frohlich_coupling": null, "hole_polaron_binding_meV": null, "hole_polaron_mass_m_e": null, "mean_longitudinal_polar_phonon_meV": 63}, "structure": {"cell": {"a": 5.65, "b": 6.231, "c": 12.24, "alpha": 76.39, "beta": 84.56, "gamma": 65.21}, "sites": [["K", "1a", -0.0097, -0.0017, 0.0141], ["Ca", "1a", 0.5106, 0.6839, 0.5696], ["Ca", "1a", 0.513, 0.2771, 0.3705], ["H", "1a", 0.1303, 0.056, 0.2669], ["H", "1a", 0.1415, 0.3958, 0.6577], ["H", "1a", 0.2859, 0.3084, 0.1684], ["H", "1a", 0.4679, 0.0413, 0.1713], ["H", "1a", 0.4682, 0.0083, 0.9491], ["H", "1a", 0.486, 0.4714, 0.9648], ["H", "1a", 0.5412, 0.9192, 0.7639], ["H", "1a", 0.7862, 0.6779, 0.7738], ["H", "1a", 0.8747, 0.5687, 0.2787], ["H", "1a", 0.8881, 0.9171, 0.6717], ["H", "1a", 0.9564, 0.4946, 0.9875], ["P", "1a", 0.0083, 0.7701, 0.3708], ["P", "1a", 0.0139, 0.193, 0.5655], ["P", "1a", 0.3326, 0.3723, 0.8333], ["P", "1a", 0.6259, 0.6149, 0.1093], ["O", "1a", 0.0413, 0.5788, 0.2993], ["O", "1a", 0.048, 0.947, 0.6502], ["O", "1a", 0.0637, 0.5307, 0.8686], ["O", "1a", 0.2577, 0.6623, 0.4367], ["O", "1a", 0.2694, 0.1251, 0.5041], ["O", "1a", 0.3664, 0.1529, 0.2208], ["O", "1a", 0.3766, 0.4147, 0.7077], ["O", "1a", 0.3779, 0.0937, 0.8724], ["O", "1a", 0.4149, 0.5672, 0.0634], ["O", "1a", 0.5509, 0.3911, 0.8949], ["O", "1a", 0.5851, 0.8811, 0.0653], ["O", "1a", 0.6404, 0.5484, 0.237], ["O", "1a", 0.6618, 0.8097, 0.7185], ["O", "1a", 0.7534, 0.8393, 0.4327], ["O", "1a", 0.763, 0.3026, 0.5005], ["O", "1a", 0.9035, 0.4464, 0.0681], ["O", "1a", 0.9764, 0.0145, 0.2832], ["O", "1a", 0.9777, 0.3863, 0.6364]], "relaxed_in": "r²SCAN", "starting_structure": "a calculated one from the Materials Project"}, "ground_state": {"method": "r²SCAN", "program": "dft", "energy_above_hull_meV_per_atom": 1, "magnetic_order": "none"}, "notes_on_the_results": {"notes": ["ε∞ is 2.39 and ε₀ is 7.02, and 1/ε∞ − 1/ε₀, as a mean over directions, is 0.275. The longitudinal polar modes that screen most lie between 19 and 273 meV. One mean stands for them only roughly.", "Electrons, at Γ: the conductivity mass is 0.54, and α uses ⟨√m⟩² = 0.54. Summed over the polar modes, α is 3.39, and with a mean phonon of 63 meV the length √(ħ/2mω) is 10.6 Å. The polaron is bound by 224 meV, and its mass is 1.1.", "Holes, at the zone-boundary point k = (0, 0.5, 0.5): their bands are flat in some direction, so they have no mass, and the model doesn't apply."]}, "run_times": {"this_property": ["r²SCAN DFPT Γ-point phonons, permittivity and Born charges with their ground state (36 atoms, 30 k-points, further k-points of its own for the field's response): 2.4 min on 16 vCPUs (AMD EPYC).", "r²SCAN single point with band energies, 4 runs (36 atoms, 30 k-points): from 10 s (bands at 7 k-points) to 52 s (bands at 189 k-points) on 16 vCPUs (AMD EPYC), summing to 2.0 min.", "Together these used 71 vCPU-minutes."]}}